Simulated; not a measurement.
{"formula": "C8H15ClFNO4", "space_group": "P-1", "property": "electric field gradients and quadrupole couplings", "method": {"name": "r²SCAN+rVV10", "program": "dft", "known_error": "In our tests on 74 crystals, 83 quadrupole couplings of various elements lay typically 10% from the measured ones, and within 25% four times in five, though small ones can be far off."}, "notes": ["The gradients are for atoms at rest. Vzz is the tensor's principal value of largest size. A coupling is the size of eQVzz/h, for the isotope's tabulated quadrupole moment Q (Stone, IAEA, INDC(NDS)-0833, 2021). A site's number counts its element's sites in the structure's order.", "Our tests had no ²H, and no ¹⁴N in a molecule. Where water or a CH₃, NH₃ or NH₄ group turns, a measured coupling is an average, and can be far smaller.", "The remaining notes are on the crystal's structure and ground state.", "In a crystal of molecules, the gap in r²SCAN+rVV10 was typically 35 to 45% narrower than by G₀W₀ in our tests."], "caution": "Some of these results are doubtful; see the notes after them.", "structure": {"cell": {"a": 5.824, "b": 6.443, "c": 14.843, "alpha": 98.56, "beta": 96.29, "gamma": 93.56}, "sites": [["C", "2i", 0.0083, 0.162, 0.2022], ["C", "2i", 0.0151, 0.648, 0.8483], ["C", "2i", 0.0733, 0.724, 0.952], ["C", "2i", 0.1461, 0.4726, 0.7017], ["C", "2i", 0.194, 0.5132, 0.806], ["C", "2i", 0.2346, 0.0143, 0.3118], ["C", "2i", 0.3214, 0.3367, 0.6595], ["C", "2i", 0.3786, 0.8576, 0.0676], ["H", "2i", 0.0287, 0.602, 0.321], ["H", "2i", 0.0957, 0.0204, 0.3556], ["H", "2i", 0.1205, 0.2402, 0.5323], ["H", "2i", 0.1563, 0.6222, 0.6751], ["H", "2i", 0.1886, 0.3665, 0.8347], ["H", "2i", 0.226, 0.8593, 0.27], ["H", "2i", 0.2784, 0.4669, 0.5393], ["H", "2i", 0.3084, 0.1785, 0.6772], ["H", "2i", 0.2947, 0.7688, 0.1133], ["H", "2i", 0.3397, 1.022, 0.0786], ["H", "2i", 0.3649, 0.5958, 0.8275], ["H", "2i", 0.4105, 0.2407, 0.5276], ["H", "2i", 0.4024, 0.0532, 0.3526], ["H", "2i", 0.4356, 0.1534, 0.925], ["H", "2i", 0.4977, 0.4081, 0.6812], ["O", "2i", 0.0724, 0.2579, -0.004], ["O", "2i", 0.1482, 0.9714, 0.8002], ["O", "2i", 0.2123, 0.1733, 0.2531], ["O", "2i", 0.2985, 0.7678, 0.9734], ["N", "2i", 0.2807, 0.3176, 0.5577], ["Cl", "2i", 0.2489, 0.7937, 0.5175], ["F", "2i", 0.1974, 0.4695, 0.1643]], "relaxed_in": "r²SCAN+rVV10", "starting_structure": "a measured one from the Crystallography Open Database"}, "values": {"sites": {"C1": {"Vzz_1e21_V_per_m2": 3.24, "asymmetry": 0.96}, "C2": {"Vzz_1e21_V_per_m2": 4.87, "asymmetry": 0.13}, "C3": {"Vzz_1e21_V_per_m2": 3.17, "asymmetry": 0.82}, "C4": {"Vzz_1e21_V_per_m2": -0.78, "asymmetry": 0.83}, "C5": {"Vzz_1e21_V_per_m2": 1.51, "asymmetry": 0.81}, "C6": {"Vzz_1e21_V_per_m2": 5.17, "asymmetry": 0.11}, "C7": {"Vzz_1e21_V_per_m2": 3.87, "asymmetry": 0.19}, "C8": {"Vzz_1e21_V_per_m2": 5.49, "asymmetry": 0.09}, "H1": {"Vzz_1e21_V_per_m2": 2.72, "asymmetry": 0.03, "isotope": "2H", "quadrupole_coupling_size_MHz": 0.188, "highest_NQR_line_MHz": 0.142}, "H2": {"Vzz_1e21_V_per_m2": 2.7, "asymmetry": 0.09, "isotope": "2H", "quadrupole_coupling_size_MHz": 0.187, "highest_NQR_line_MHz": 0.144}, "H3": {"Vzz_1e21_V_per_m2": 2.72, "asymmetry": 0.05, "isotope": "2H", "quadrupole_coupling_size_MHz": 0.188, "highest_NQR_line_MHz": 0.144}, "H4": {"Vzz_1e21_V_per_m2": 2.61, "asymmetry": 0.06, "isotope": "2H", "quadrupole_coupling_size_MHz": 0.18, "highest_NQR_line_MHz": 0.138}, "H5": {"Vzz_1e21_V_per_m2": 2.64, "asymmetry": 0.04, "isotope": "2H", "quadrupole_coupling_size_MHz": 0.183, "highest_NQR_line_MHz": 0.139}, "H6": {"Vzz_1e21_V_per_m2": 2.74, "asymmetry": 0.1, "isotope": "2H", "quadrupole_coupling_size_MHz": 0.19, "highest_NQR_line_MHz": 0.147}, "H7": {"Vzz_1e21_V_per_m2": 2.6, "asymmetry": 0.03, "isotope": "2H", "quadrupole_coupling_size_MHz": 0.18, "highest_NQR_line_MHz": 0.136}, "H8": {"Vzz_1e21_V_per_m2": 2.65, "asymmetry": 0.05, "isotope": "2H", "quadrupole_coupling_size_MHz": 0.183, "highest_NQR_line_MHz": 0.14}, "H9": {"Vzz_1e21_V_per_m2": 2.77, "asymmetry": 0.1, "isotope": "2H", "quadrupole_coupling_size_MHz": 0.192, "highest_NQR_line_MHz": 0.148}, "H10": {"Vzz_1e21_V_per_m2": 2.73, "asymmetry": 0.09, "isotope": "2H", "quadrupole_coupling_size_MHz": 0.189, "highest_NQR_line_MHz": 0.146}, "H11": {"Vzz_1e21_V_per_m2": 2.7, "asymmetry": 0.04, "isotope": "2H", "quadrupole_coupling_size_MHz": 0.186, "highest_NQR_line_MHz": 0.142}, "H12": {"Vzz_1e21_V_per_m2": 2.71, "asymmetry": 0.05, "isotope": "2H", "quadrupole_coupling_size_MHz": 0.188, "highest_NQR_line_MHz": 0.143}, "H13": {"Vzz_1e21_V_per_m2": 2.69, "asymmetry": 0.08, "isotope": "2H", "quadrupole_coupling_size_MHz": 0.186, "highest_NQR_line_MHz": 0.143}, "H14": {"Vzz_1e21_V_per_m2": 2.76, "asymmetry": 0.08, "isotope": "2H", "quadrupole_coupling_size_MHz": 0.19, "highest_NQR_line_MHz": 0.147}, "H15": {"Vzz_1e21_V_per_m2": 2.66, "asymmetry": 0.07, "isotope": "2H", "quadrupole_coupling_size_MHz": 0.184, "highest_NQR_line_MHz": 0.141}, "O1": {"Vzz_1e21_V_per_m2": -14.6, "asymmetry": 0.02, "isotope": "17O", "quadrupole_coupling_size_MHz": 9.06, "highest_NQR_line_MHz": 2.72}, "O2": {"Vzz_1e21_V_per_m2": -14.5, "asymmetry": 0.03, "isotope": "17O", "quadrupole_coupling_size_MHz": 8.98, "highest_NQR_line_MHz": 2.69}, "O3": {"Vzz_1e21_V_per_m2": 15.3, "asymmetry": 0.31, "isotope": "17O", "quadrupole_coupling_size_MHz": 9.49, "highest_NQR_line_MHz": 2.8}, "O4": {"Vzz_1e21_V_per_m2": 15.3, "asymmetry": 0.25, "isotope": "17O", "quadrupole_coupling_size_MHz": 9.46, "highest_NQR_line_MHz": 2.8}, "N": {"Vzz_1e21_V_per_m2": 1.97, "asymmetry": 0.06, "isotope": "14N", "quadrupole_coupling_size_MHz": 0.974, "highest_NQR_line_MHz": 0.744}, "Cl": {"Vzz_1e21_V_per_m2": 2.36, "asymmetry": 0.76, "Vzz_axis": "at 27° to the line to its nearest atom, an H", "isotope": "35Cl", "quadrupole_coupling_size_MHz": 4.67, "highest_NQR_line_MHz": 2.55}, "F": {"Vzz_1e21_V_per_m2": 29.1, "asymmetry": 0.02}}}, "ground_state": {"method": "r²SCAN+rVV10", "program": "dft", "energy_above_hull_meV_per_atom": 192, "magnetic_order": "none"}, "notes_on_the_results": {"notes": ["By Löwdin's projections, Cl's p orbital along the axis of Vzz holds 1.86 electrons, and the two across it 1.92 each on average. These counts move charge from anions to cations, so they compare only between sites with like neighbours, and to about 0.03 electron. In our tests an imbalance of under 0.2 electron followed the gradient poorly.", "Where the asymmetry is near 1, Vzz's sign and axis say little.", "The remaining notes are on the crystal's structure and ground state.", "Its volume ends 5% smaller than in the measured structure from which it began. The calculation leaves out thermal and zero-point expansion."]}, "run_times": {"this_property": ["r²SCAN+rVV10 single point with electric field gradients (60 atoms, 80 k-points): 21 s on 16 vCPUs (AMD EPYC).", "r²SCAN+rVV10 single point (60 atoms, 80 k-points): 32 s on 16 vCPUs (AMD EPYC).", "Together these used 14 vCPU-minutes."]}}